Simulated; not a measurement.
{"formula": "ZnP4", "space_group": "P4_12_12", "property": "Seebeck coefficient against doping and temperature", "of": {"carriers": "electrons"}, "method": {"name": "Boltzmann equation at a constant relaxation time, on r²SCAN's bands with spin–orbit coupling", "program": "The DFT code and BoltzTraP2 26.3.1", "known_error": "In our only tests with gaps over 1 eV in r²SCAN, on three oxides and TiCoSb, whose gaps reach 2.2 eV, it fell short of all 14 measured coefficients, typically by a third. Our checks add no k-points between the lines that a note describes, so a value can occasionally be off by several times what they show, above all where many bands cross near an edge, as in a supercell."}, "notes": ["Each mass is that of one parabolic band with as many electrons and the same conductivity or Seebeck coefficient. Those are of the electrons alone, and count the undoped crystal's own among them.", "The values without an axis are for grains of all orientations side by side.", "While one sign of carrier conducts, the coefficient depends on how the relaxation time changes with energy, and not on its length. The second set of values has scattering in proportion to the density of states, which in doped crystals missed measurements by more, nearly always falling short, and sometimes had the wrong sign.", "Doping only moves the Fermi level in the static crystal's bands, which is crude at 10²¹ per cm³. Phonon drag and polarons are left out, and whether the crystal can be so doped or so heated isn't calculated.", "The remaining notes are on the crystal's structure and ground state.", "The gap in r²SCAN is typically 20 to 30% too narrow, by our tests."], "caution": "Some of these results are doubtful; see the notes after them.", "structure": {"cell": {"a": 5.021, "c": 14.531}, "sites": [["Zn", "4a", 0.1969, 0.1969, 0], ["P", "8b", 0.0122, 0.8988, 0.1251], ["P", "8b", 0.0748, 0.6813, 0.799]], "relaxed_in": "r²SCAN", "starting_structure": "a calculated one from the Materials Project"}, "values": {"net_doping_per_cm3": [1e+18, 1e+19, 1e+20, 1e+21], "seebeck_coefficient_microvolt_per_K": {"300 K": [-619, -422, -231, -81], "600 K": [-714, -516, -320, -141], "900 K": [-449, -561, -370, -181]}, "seebeck_coefficient_with_scattering_by_density_of_states_microvolt_per_K": {"300 K": [-567, -371, -190, -76], "600 K": [-680, -482, -289, -121], "900 K": [-537, -532, -339, -153]}, "seebeck_coefficient_by_axis_microvolt_per_K": {"a": {"300 K": [-628, -431, -241, -86], "600 K": [-723, -525, -328, -144], "900 K": [-516, -568, -375, -183]}, "c": {"300 K": [-588, -390, -195, -48], "600 K": [-669, -472, -276, -116], "900 K": [null, -519, -337, -165]}}, "conductivity_over_relaxation_time_1e18_per_ohm_m_s": {"300 K": [0.019, 0.19, 1.8, 16], "600 K": [0.017, 0.17, 1.7, 18], "900 K": [0.027, 0.18, 1.8, 18]}, "conductivity_over_relaxation_time_by_axis_1e18_per_ohm_m_s": {"a": {"300 K": [0.022, 0.22, 2.1, 22], "600 K": [0.022, 0.22, 2.2, 23], "900 K": [0.033, 0.23, 2.3, 24]}, "c": {"300 K": [0.013, 0.13, 1.2, 6.0], "600 K": [0.0086, 0.085, 0.82, 6.1], "900 K": [0.014, 0.073, 0.71, 6.3]}}, "undoped_seebeck_coefficient_microvolt_per_K": {"600 K": 159, "900 K": 62}, "undoped_seebeck_coefficient_with_scattering_by_density_of_states_microvolt_per_K": {"600 K": -195, "900 K": -158}, "undoped_seebeck_coefficient_by_axis_microvolt_per_K": {"a": {"600 K": 3, "900 K": -56}, "c": {"600 K": 574, "900 K": 416}}, "undoped_conductivity_over_relaxation_time_1e18_per_ohm_m_s": {"600 K": 0.00031, "900 K": 0.021}, "undoped_conductivity_over_relaxation_time_by_axis_1e18_per_ohm_m_s": {"a": {"600 K": 0.00034, "900 K": 0.023}, "c": {"600 K": 0.00025, "900 K": 0.015}}, "undoped_carriers_of_each_sign_per_cm3": {"600 K": 7800000000000000.0, "900 K": 5.5e+17}, "fermi_level_above_the_conduction_band_bottom_eV": {"300 K": [-0.12, -0.06, 0.0, 0.12], "600 K": [-0.3, -0.18, -0.06, 0.11], "900 K": [-0.48, -0.32, -0.13, 0.09]}, "conductivity_mass_in_electron_masses": {"300 K": [1.5, 1.5, 1.6, 1.7], "600 K": [1.6, 1.6, 1.6, 1.6], "900 K": [1.6, 1.6, 1.6, 1.5]}, "seebeck_mass_in_electron_masses": {"300 K": [2.6, 2.7, 2.7, 2.8], "600 K": [2.8, 2.8, 2.8, 2.8], "900 K": [2.7, 2.7, 2.7, 2.7]}, "highest_power_factor_over_relaxation_time_1e10_W_per_m_K2_s": {"300 K": 12, "600 K": 35, "900 K": 60}, "doping_at_that_power_factor_per_cm3": {"300 K": 4e+20, "600 K": 1e+21, "900 K": 1e+21}, "seebeck_coefficient_at_that_power_factor_microvolt_per_K": {"300 K": -131, "600 K": -141, "900 K": -181}, "gap_of_these_bands_eV": 1.13}, "ground_state": {"method": "r²SCAN", "program": "dft", "energy_above_hull_meV_per_atom": null, "magnetic_order": "none"}, "notes_on_the_results": {"notes": ["The undoped crystal's own electrons and holes change the coefficient by 10 μV/K or more up to 10¹⁸ per cm³ at 900 K, and the second set's often at heavier doping and lower temperature too. Those values hang on the gap, and on giving electrons and holes the same relaxation time. r²SCAN usually makes a gap too narrow. HSE06 gives these bands a gap of 1.55 eV.", "The bands have a gap of 1.13 eV, against a gap of 1.14 eV without spin–orbit coupling.", "The sums count the calculated bands' states within 1.2 eV of the band edges, with BoltzTraP2's limit on the Fermi function's argument (fd._FD_XMAX) set to 60. For the second set, our script finds the mean squared velocity at each energy in bins of 0.005 meV, on up to eight randomly shifted k-meshes.", "BoltzTraP2 interpolated the bands from 877 k-points that symmetry leaves distinct, and misses further points near the edges by about 1 meV. The crystal's lattice planes lie up to 14.5 Å apart, so each k-point near a band edge was put on a line of 16 across the zone, at right angles to those planes. As a check, the sums were repeated with lines of half as many, and with a Fourier series that is smoother from one line to the next, each time with other random shifts. That changes the given tables of Seebeck coefficients and conductivities by 5% or less, with a coefficient's size taken as at least 86 μV/K and at most 500. Any that it changes by over 5%, or doesn't give, is null, as is an axis's coefficient wherever its conductivity is. So is any mass or power factor that rests on one, or itself changes by over 10%, or whose best doping isn't settled.", "The undoped values hang on the gap, and the coefficient above all on the assumption that electrons and holes have the same relaxation time. At 600 and 900 K the two sets disagree even in its sign, so the bands alone don't settle it. At 600 K they hold only for a perfect crystal, since a real one's defects can outnumber so few carriers. At 300 K so few carriers cross the gap that they aren't given.", "The highest power factor is sought among the dopings of 10¹⁷ to 10²¹ per cm³ that give the coefficient the carriers' own sign, and leave the Fermi level within 0.5 eV of the gap. At 600 and 900 K it is still rising at one of those limits."]}, "run_times": {"this_property": ["r²SCAN+SOC single point with band energies, 7 runs (20 atoms, 32 k-points): from 35 s (bands at 24 k-points) to 7.7 min (bands at 209 k-points) on 16 vCPUs, summing to 27 min.", "BoltzTraP2, band interpolation and Boltzmann transport, 3 runs (20 atoms, 36 bands): from 43 s (489 irreducible k-points) to 50 s (877 irreducible k-points) on 4 vCPUs (AMD EPYC), summing to 2.4 min.", "Together these used 7.3 vCPU-hours."]}}